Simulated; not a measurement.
{"formula": "Rb4B9S9", "space_group": "P-1", "property": "surface energy and band edges", "of": {"face": "(0 1 0)", "termination": "Rb3S, with S at 0.35 Å beneath it as cut"}, "method": {"name": "r²SCAN on a slab, with HSE06 for the band edges that are marked so", "program": "dft", "known_error": "In our tests on ten faces, ionisation energies were on average 0.4 eV off in HSE06 and 0.8 in r²SCAN, and up to 1.1 and 1.7 too low (MgO), and seven faces' affinities 0.3 and 0.4 eV off on average, and up to 0.9 and 1.2; the surface energy is untested."}, "notes": ["The cut breaks 13.4 Rb–S (3.44 to 3.90 Å) bonds per nm², besides 3.8 Rb–B (3.72 to 3.79 Å) contacts, for the two new faces together.", "The slab is bare and stoichiometric. A learned potential (PET-OMat) chose its cut and starting positions, from which r²SCAN relaxed it, with its middle held. A reconstruction may have been missed.", "The remaining notes are on the crystal's structure and ground state.", "The gap in r²SCAN is typically 20 to 30% too narrow, by our tests."], "caution": "Some of these results are doubtful; see the notes after them.", "values": {"surface_energy_J_per_m2": 0.12, "ionisation_energy_eV": 4.79, "electron_affinity_eV": 1.36, "ionisation_energy_hse06_eV": 5.18, "electron_affinity_hse06_eV": 1.13, "gap_at_face_eV": 3.43, "tensile_surface_stress_averaged_over_directions_N_per_m": 0.2, "outer_atoms_move_out_from_slab_middle_A": {"Rb": {"least": -0.3, "greatest": -0.09}, "S": -0.14}}, "structure": {"cell": {"a": 10.089, "b": 10.194, "c": 10.687, "alpha": 91.57, "beta": 104.69, "gamma": 109.38}, "sites": [["Rb", "2i", 0.1144, 0.376, 0.1305], ["Rb", "2i", 0.1446, 0.007, 0.3728], ["Rb", "2i", 0.253, 0.6226, 0.4716], ["Rb", "2i", 0.3188, 0.3808, 0.7529], ["B", "2i", 0.135, 0.8179, 0.6862], ["B", "2i", 0.1675, 0.763, 0.1444], ["B", "2i", 0.3315, 0.9667, 0.0179], ["B", "2i", 0.368, 0.8558, 0.9122], ["B", "2i", 0.373, 0.0245, 0.8721], ["B", "2i", 0.4253, 0.2609, 0.2532], ["B", "2i", 0.438, 0.8636, 0.0839], ["B", "2i", 0.4503, 0.1416, 0.0211], ["B", "2i", 0.4902, 0.041, 0.1489], ["S", "2i", 0.0171, 0.2604, 0.4508], ["S", "2i", 0.0231, 0.6593, 0.2033], ["S", "2i", 0.1514, 0.9105, 0.0534], ["S", "2i", 0.2152, 0.7121, 0.7982], ["S", "2i", 0.2209, 0.0121, 0.7246], ["S", "2i", 0.3394, 0.7246, 0.1707], ["S", "2i", 0.4038, 0.3754, 0.3661], ["S", "2i", 0.4057, 0.2915, 0.0794], ["S", "2i", 0.4738, 0.1076, 0.3053]], "relaxed_in": "r²SCAN", "starting_structure": "a measured one from the Crystallography Open Database", "slab": {"atoms": 132, "thickness_A": 28.6, "surface_cell": {"a": 10.09, "b": 10.69, "gamma": 75.3}}}, "ground_state": {"method": "r²SCAN", "program": "dft", "energy_above_hull_meV_per_atom": 0, "magnetic_order": "none"}, "notes_on_the_results": {"notes": ["The face is weakly bound and r²SCAN lacks long-range dispersion forces, so its surface energy may be too low."]}, "run_times": {"this_property": ["The learned potential PET-OMat, first guess at the structure, which DFT may not use (44 atoms): 15 s on 4 vCPUs (Intel Xeon).", "The learned potential PET-OMat, screening and relaxations of candidate slabs, 4 runs: from 2.3 min (at most 128 atoms, 1 face) to 9.5 min (at most 128 atoms, 12 faces) on 16 vCPUs, summing to 19 min.", "r²SCAN relaxation in a fixed cell, 8 runs (4 k-points, cell with vacuum): from 36 s (88 atoms, 5 steps) to 81 s (132 atoms, 6 steps) on 16 vCPUs, summing to 7.7 min.", "r²SCAN single point, 15 runs: from 9 s (44 atoms, 12 k-points) to 46 s (132 atoms, 4 k-points, cell with vacuum) on 16 vCPUs, summing to 6.8 min.", "r²SCAN single point with band energies, 5 runs: from 9 s (44 atoms, 8 k-points, bands at 1 k-point) to 2.4 min (132 atoms, 4 k-points, bands at 14 k-points, cell with vacuum) on 16 vCPUs (AMD EPYC), summing to 8.3 min.", "HSE06 single point with band energies (44 atoms, 8 k-points, bands at 2 k-points): 35 s on 32 vCPUs (Intel Xeon).", "HSE06 single point, 4 runs (88 atoms, 4 k-points, cell with vacuum): 2.6 to 3.9 min each on 16 vCPUs, summing to 12 min.", "Together these used 15 vCPU-hours.", "These runs were for 4 cuts of its faces together."]}}